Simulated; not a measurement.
{"material": "amorphous Ge₃₈La₃₁Nb₃₁ oxide", "family": "optical oxide films and glasses", "design": {"base": "La", "second": "Ge", "second_percent": 38, "third": "Nb", "third_percent": 31, "fourth": null, "fourth_percent": 0}, "nominal_atomic_percent": {"Ge": 12.67, "La": 10.33, "Nb": 10.33, "O": 66.67}, "method": "One cell of this glass, which learned potentials quenched from the melt and DFT then relaxed. One cell's values scatter about the glass's. Springs kept the hot anions from pairing. So fast a quench leaves more disorder than a real glass has, and the composition may really crystallise or unmix. VASP then calculated the cells in r²SCAN+rVV10 at one k-point, without spin. A cell counts as relaxed if no force is over 0.15 eV/Å. A learned potential proposes how the ions follow a strain or a field, and directions in which it slides are pinned. That can leave one cell's modulus a fifth too high. The moduli are Voigt's averages, an upper bound. Neighbours are counted within 1.32 times the cation's usual distance to its three nearest anions, and their means are over the cations. The mean bond length averages each kind of bond's median. The formation energy is from the elements' crystals and molecules, whose runs had their own cutoff and k-meshes, with no correction. The electrons' responses are plain r²SCAN's. The spectrum is of independent electrons on a finer mesh, with the empty bands raised by HSE06's shift. Tauc's line is fitted where α is 30,000 to 200,000 per cm, and no gap is given where it ends well below the cells' lowest transitions. The index is at 633 nm, from ε∞ in a finite field, with that spectrum's dispersion.", "check_against_measurements": {"summary": "Against measurements on dense films and bulk glasses of oxides and oxynitrides, this method's mean error, and its root-mean-square error in a change, were: density 1% low and 5% (45 cases); Young's modulus 18% low and 21% (29 cases); index 1% high and 3% (34 cases); dielectric constant κ 3% low and 37% (76 cases); Tauc gap 13% low and 23% (31 cases, and 1 with no value). Over amorphous materials of all sorts, they were 1% high and 2% for 50 bond lengths, and 1% high and 13% for 53 coordination numbers. No formation energy or thermal conductivity was compared.", "properties": {"density": {"bar": "met", "least_change_taken_as_resolved": "12%"}, "Young's modulus": {"bar": "missed, with an error in a change of 21% (23% among films), against a bar of 11% and 64% for predicting no change", "least_change_taken_as_resolved": "26%"}, "refractive index": {"bar": "missed, with an error in a change of 4.1% among films, against a bar of 3.5% and 19% for predicting no change", "least_change_taken_as_resolved": "7%"}, "dielectric constant κ": {"bar": "missed, with an error in a change of 37% (45% among films), against a bar of 15% and 90% for predicting no change", "least_change_taken_as_resolved": "57%"}, "Tauc gap": {"bar": "missed, with an error in a change of 23%, against a bar of 9% and 39% for predicting no change", "least_change_taken_as_resolved": "26%"}, "mean bond length": {"bar": "missed, with an error in a change of 2.7% among films, against a bar of 2% and 22% for predicting no change", "least_change_taken_as_resolved": "4%"}, "mean coordination number": {"bar": "missed, with an error in a change of 13% (15% among films), against a bar of 10% and 69% for predicting no change", "least_change_taken_as_resolved": "17%"}}}, "known_limit": "In the comparison with measurements, five of nine films with much La or Zr had a calculated κ of 1.6 to 1.8 times the measured one, though two of LaLuO₃ had a third too little. So a rise in κ that comes from adding either may not be real.", "atoms_in_the_cell": {"Ge": 13, "La": 10, "Nb": 10, "O": 66}, "density_g_per_cm3": 5.064, "youngs_modulus_gpa": 84.505, "mean_coordination": 5.758, "mean_bond_length_angstrom": 2.126, "formation_energy_ev_per_atom": -2.724, "bulk_modulus_gpa": 72.573, "shear_modulus_gpa": 32.354, "failures": [], "structure_from_the_learned_potential": {"cubic_cell_side_angstrom": 11.293, "positions_angstrom": {"Ge": [[3.093, 8.885, 0.413], [2.58, 6.081, 2.015], [9.641, 3.542, 4.724], [10.965, 4.766, 0.407], [9.378, 0.679, 5.231], [10.829, 7.019, 2.722], [9.888, 10.095, 7.166], [4.458, 6.479, 9.909], [9.75, 0.701, 10.547], [4.622, 10.858, 4.014], [8.35, 7.424, 8.135], [6.043, 2.016, 0.229], [4.972, 0.551, 7.286]], "La": [[5.97, 2.855, 4.947], [7.989, 10.906, 2.401], [10.316, 4.087, 8.026], [6.254, 9.9, 10.365], [8.063, 6.671, 0.294], [0.828, 7.161, 9.161], [8.06, 6.165, 4.522], [1.137, 10.557, 3.992], [1.879, 10.844, 9.035], [2.428, 3.562, 10.291]], "Nb": [[5.641, 7.999, 2.638], [2.427, 2.316, 6.675], [11.286, 9.321, 0.598], [3.368, 8.87, 6.482], [7.702, 1.533, 8.444], [1.437, 6.659, 5.335], [2.974, 0.598, 0.971], [5.408, 6.607, 6.468], [5.273, 4.789, 1.702], [10.988, 1.976, 2.125]], "O": [[6.651, 6.051, 2.247], [1.293, 3.125, 7.959], [8.87, 0.289, 7.104], [1.365, 1.191, 2.256], [3.372, 9.792, 4.621], [4.363, 8.172, 10.454], [9.135, 6.953, 2.466], [2.199, 7.374, 0.902], [3.204, 4.675, 1.126], [1.951, 1.274, 10.864], [9.789, 4.857, 5.82], [5.903, 5.134, 5.478], [9.671, 6.413, 8.646], [4.302, 6.508, 2.427], [6.646, 2.176, 9.89], [1.462, 8.52, 5.513], [10.656, 7.777, 11.131], [5.528, 5.69, 11.038], [7.472, 7.97, 9.554], [0.449, 3.224, 0.78], [1.889, 10.176, 1.396], [7.378, 6.668, 6.88], [6.203, 1.872, 7.13], [3.639, 1.634, 8.03], [1.648, 9.058, 10.495], [4.217, 8.975, 1.838], [6.097, 7.532, 4.418], [9.754, 1.989, 9.375], [2.448, 8.485, 8.016], [6.549, 3.467, 1.025], [5.205, 8.559, 6.726], [4.887, 3.742, 3.086], [3.476, 6.874, 5.907], [10.289, 0.68, 3.441], [5.093, 6.212, 8.269], [11.157, 10.953, 10.652], [8.319, 11.228, 9.875], [6.535, 0.452, 0.818], [8.234, 3.094, 7.706], [9.28, 4.777, 0.331], [0.403, 4.945, 10.112], [0.398, 5.786, 1.719], [4.267, 2.036, 0.295], [3.916, 0.535, 2.737], [9.579, 1.388, 0.917], [10.715, 3.423, 3.308], [2.878, 5.799, 9.696], [11.262, 9.851, 8.13], [8.044, 3.77, 4.083], [10.144, 2.187, 5.73], [3.649, 10.592, 7.332], [3.789, 10.589, 11.069], [8.852, 8.729, 7.061], [9.638, 9.925, 1.138], [1.67, 0.919, 5.72], [10.968, 6.731, 4.443], [7.834, 0.811, 4.472], [6.011, 9.977, 3.455], [0.932, 5.921, 6.909], [3.472, 3.359, 5.69], [6.108, 11.101, 8.422], [10.335, 10.451, 5.448], [2.071, 5.874, 3.683], [4.945, 0.618, 5.398], [6.928, 8.61, 1.363], [0.23, 8.617, 2.509]]}}, "structure_relaxed_by_dft": {"cubic_cell_side_angstrom": 11.229, "positions_angstrom": {"Ge": [[3.082, 8.872, 0.431], [2.477, 6.058, 2.011], [9.644, 3.53, 4.691], [10.911, 4.728, 0.389], [9.379, 0.685, 5.218], [10.714, 7.02, 2.683], [9.817, 9.996, 7.127], [4.402, 6.452, 9.83], [9.69, 0.712, 10.509], [4.665, 10.764, 3.996], [8.234, 7.358, 8.09], [6.101, 2.08, 0.253], [4.953, 0.559, 7.266]], "La": [[5.991, 2.802, 4.907], [8.01, 10.84, 2.407], [10.228, 4.054, 7.988], [6.254, 9.846, 10.351], [7.898, 6.486, 0.258], [0.758, 7.155, 9.094], [8.015, 6.113, 4.495], [1.159, 10.478, 3.965], [1.867, 10.811, 8.968], [2.429, 3.555, 10.166]], "Nb": [[5.612, 7.918, 2.613], [2.372, 2.272, 6.636], [0.017, 9.294, 0.564], [3.361, 8.807, 6.452], [7.661, 1.534, 8.38], [1.372, 6.627, 5.315], [3.017, 0.656, 0.981], [5.33, 6.508, 6.401], [5.136, 4.73, 1.695], [10.981, 1.985, 2.109]], "O": [[6.542, 6.019, 2.242], [1.258, 3.091, 7.93], [8.859, 0.301, 7.062], [1.441, 1.215, 2.256], [3.4, 9.704, 4.597], [4.348, 8.133, 10.417], [9.024, 6.92, 2.411], [2.133, 7.406, 0.941], [3.112, 4.651, 1.115], [1.997, 1.299, 10.79], [9.763, 4.857, 5.778], [5.871, 5.067, 5.383], [9.55, 6.352, 8.636], [4.221, 6.459, 2.42], [6.697, 2.261, 9.85], [1.442, 8.49, 5.481], [10.588, 7.748, 11.068], [5.441, 5.589, 10.948], [7.341, 7.878, 9.509], [0.501, 3.204, 0.751], [1.913, 10.147, 1.393], [7.306, 6.564, 6.831], [6.101, 1.943, 7.142], [3.56, 1.601, 8.011], [1.64, 9.036, 10.421], [4.202, 8.942, 1.865], [6.022, 7.475, 4.41], [9.664, 2.01, 9.329], [2.415, 8.446, 7.971], [6.579, 3.543, 1.053], [5.191, 8.45, 6.721], [4.812, 3.639, 3.056], [3.416, 6.803, 5.879], [10.29, 0.682, 3.43], [5.027, 6.083, 8.207], [11.147, 10.959, 10.57], [8.287, 11.148, 9.802], [6.566, 0.504, 0.845], [8.21, 3.033, 7.498], [9.227, 4.685, 0.349], [0.38, 4.92, 10.022], [0.386, 5.776, 1.705], [4.309, 2.1, 0.31], [3.992, 0.541, 2.726], [9.537, 1.428, 0.935], [10.72, 3.438, 3.274], [2.797, 5.822, 9.646], [11.164, 9.704, 8.125], [8.045, 3.741, 4.037], [10.203, 2.182, 5.691], [3.69, 10.499, 7.335], [3.806, 10.553, 11.018], [8.723, 8.671, 7.016], [9.583, 9.948, 1.03], [1.646, 0.794, 5.774], [10.847, 6.751, 4.41], [7.828, 0.855, 4.46], [6.062, 9.885, 3.452], [0.873, 5.893, 6.897], [3.438, 3.276, 5.632], [6.144, 11.082, 8.378], [10.271, 10.34, 5.403], [2.011, 5.816, 3.693], [4.979, 0.578, 5.39], [6.875, 8.529, 1.295], [0.159, 8.634, 2.497]]}}, "run_times": ["melt and quench on the learned potential PET-MAD-S 1.6 (with VASP's single points, to correct its pressure), 6 runs (96 to 99 atoms): 6,222 to 9,520 s each on 4 vCPUs (AMD EPYC).", "r²SCAN+rVV10 relaxation in VASP, 6 runs (96 to 99 atoms): 1,460 to 3,120 s each on 16 vCPUs (AMD EPYC, Intel Xeon).", "r²SCAN response to a field in VASP, 4 runs (96 to 99 atoms): 3,775 to 6,387 s each on 16 vCPUs (AMD EPYC).", "r²SCAN+rVV10 force constants in VASP, 4 runs (96 to 99 atoms): 1,272 to 2,353 s each on 16 vCPUs (AMD EPYC, Intel Xeon).", "r²SCAN+rVV10 elastic constants in VASP, 6 runs (96 to 99 atoms): 2,250 to 4,615 s each on 16 vCPUs (AMD EPYC, Intel Xeon).", "HSE06 levels in VASP, 4 runs (96 to 99 atoms): 366 to 473 s each on 16 vCPUs (AMD EPYC, Intel Xeon).", "r²SCAN optical spectrum in VASP, 4 runs (96 to 99 atoms): 1,115 to 1,600 s each on 16 vCPUs (AMD EPYC, Intel Xeon).", "r²SCAN response to a field in VASP (again, by damped steps, as the Born charges had missed their sum rule), 2 runs (96 atoms): 2,942 to 8,884 s each on 16 vCPUs (AMD EPYC, Intel Xeon)."]}